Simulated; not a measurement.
{"formula": "CaRh3B2", "space_group": "P6/mmm", "property": "electric field gradients and quadrupole couplings", "method": {"name": "r²SCAN", "program": "dft", "known_error": "In our tests on 74 crystals, 83 quadrupole couplings of various elements lay typically 10% from the measured ones, and within 25% four times in five, though small ones can be far off."}, "notes": ["The gradients are for atoms at rest. Vzz is the tensor's principal value of largest size. A coupling is the size of eQVzz/h, for the isotope's tabulated quadrupole moment Q (Stone, IAEA, INDC(NDS)-0833, 2021)."], "caution": "Some of these results are doubtful; see the notes after them.", "structure": {"cell": {"a": 5.56, "c": 2.914}, "sites": [["Ca", "1a", 0, 0, 0], ["Rh", "3g", 0.5, 0, 0.5], ["B", "2c", "1/3", "2/3", 0]], "relaxed_in": "r²SCAN", "starting_structure": "a measured one from the Crystallography Open Database"}, "values": {"sites": {"Ca": {"Vzz_1e21_V_per_m2": 5.57, "asymmetry": 0.0, "isotope": "43Ca", "quadrupole_coupling_size_MHz": 5.49, "highest_NQR_line_MHz": 1.18}, "Rh": {"Vzz_1e21_V_per_m2": 2.41, "asymmetry": 0.99}, "B": {"Vzz_1e21_V_per_m2": 0.09, "asymmetry": 0.0, "Vzz_axis": "along c", "isotope": "11B", "quadrupole_coupling_size_MHz": 0.09, "highest_NQR_line_MHz": 0.045}}}, "ground_state": {"method": "r²SCAN", "program": "dft", "energy_above_hull_meV_per_atom": 0, "magnetic_order": "none"}, "notes_on_the_results": {"notes": ["By Löwdin's projections, B's p orbital along the axis of Vzz holds 0.80 electrons, and the two across it 0.86 each on average. These counts move charge from anions to cations, so they compare only between sites with like neighbours, and to about 0.03 electron. So small an imbalance says little about the gradient.", "At Ca and Rh, a coarser mesh of k-points may change the gradient by up to a quarter, or by 0.04 × 10²¹ V/m² where it is small.", "Where the asymmetry is near 1, Vzz's sign and axis say little."]}, "run_times": {"this_property": ["r²SCAN single point with electric field gradients, 2 runs (6 atoms): 8 s (3,168 k-points) and 12 s (6,300 k-points) on 4 vCPUs (AMD EPYC).", "r²SCAN single point (6 atoms, 1,377 k-points): 5 s on 4 vCPUs (AMD EPYC).", "Together these used 1.7 vCPU-minutes."]}}